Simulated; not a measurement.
{"formula": "Sr2HfO4", "space_group": "I4_1/acd", "property": "electronic permittivity and Born charges", "method": {"name": "HSE06 perturbation theory, with the ions held, on the structure from r²SCAN", "program": "dft", "known_error": "In our tests of HSE06 on 19 crystals without moments, the electronic permittivity was typically 2% from the measured one, and at worst 35% too low."}, "notes": ["The indices and the reflectance, at normal incidence, hold well below the gap and above the vibrations, and the polarisability is by Clausius and Mossotti's relation. A single permittivity is a mean over directions, and the single index and the reflectance follow from the mean electronic permittivity. The principal indices are listed lowest first, and the birefringence is their spread.", "Tensors have x along a and y in the plane of a and b, and a Born tensor is that of the atom at its site's listed position, with a row for each direction of the field. An element's sites are numbered in the structure's order.", "The values leave out spin–orbit coupling.", "The remaining notes are on the crystal's structure and ground state.", "The gap in r²SCAN is typically 20 to 30% too narrow, by our tests."], "caution": "Some of these results are doubtful; see the notes after them.", "structure": {"origin_choice": 2, "cell": {"a": 5.707, "c": 26.05}, "sites": [["Sr", "16d", 0, 0.25, 0.0498], ["Hf", "8a", 0, 0.25, 0.375], ["O", "16d", 0, 0.25, 0.2941], ["O", "16f", 0.2019, 0.4519, 0.125]], "relaxed_in": "r²SCAN", "starting_structure": "a calculated one from the Alexandria database"}, "values": {"electronic_permittivity": 3.6, "refractive_index": 1.9, "principal_refractive_indices": [1.892, 1.892, 1.906], "birefringence": 0.015, "reflectance_below_the_gap": 0.096, "electronic_polarisability_Å3_per_formula_unit": 11.7, "electronic_permittivity_tensor": [[3.58, 0, 0], [0, 3.58, 0], [0, 0, 3.63]], "born_charges_e": [{"site": "Sr", "mean": 2.47, "tensor": [[2.33, 0.08, 0], [0.07, 2.33, 0], [0, 0, 2.75]]}, {"site": "Hf", "mean": 5.23, "tensor": [[5.44, 0.26, 0], [-0.26, 5.44, 0], [0, 0, 4.81]]}, {"site": "O1", "mean": -2.44, "tensor": [[-1.96, 0, 0], [0.02, -1.96, 0], [0, 0, -3.42]]}, {"site": "O2", "mean": -2.64, "tensor": [[-3.09, 1.21, 0], [1.21, -3.09, 0], [0, 0, -1.73]]}]}, "ground_state": {"method": "r²SCAN", "program": "dft", "energy_above_hull_meV_per_atom": 18, "magnetic_order": "none"}, "notes_on_the_results": {"notes": ["The structure's stability wasn't tested in HSE06. In r²SCAN a vibration at Γ is imaginary, at 51i cm⁻¹.", "The remaining notes are on the crystal's structure and ground state.", "Another structure of this formula, one from the Materials Project in space group P4_2/ncm, lies 6 meV per atom below the crystal."]}, "run_times": {"this_property": ["HSE06 single point (28 atoms, 9 k-points): 19 s on 16 vCPUs (AMD EPYC).", "HSE06 DFPT permittivity and Born charges with their ground state (28 atoms, 9 k-points): 6.3 min on 16 vCPUs (AMD EPYC).", "Together these used 1.8 vCPU-hours."]}}